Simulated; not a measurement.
{"formula": "YbNiAl2", "space_group": "Cmcm", "property": "electric field gradients and quadrupole couplings", "method": {"name": "r²SCAN", "program": "our DFT code", "known_error": "In our tests on 74 crystals, none a known magnet or with a U, 83 quadrupole couplings lay typically 10% from the measured ones, but small ones can be far off, and in four salts with nearly degenerate d orbitals Fe's Mössbauer splittings were mostly 1.6 to 3 times too large."}, "notes": ["The gradients are for atoms at rest. Vzz is the tensor's principal value of largest size. A coupling is the size of eQVzz/h, for the isotope's tabulated quadrupole moment Q (Stone, IAEA, INDC(NDS)-0833, 2021).", "Spin–orbit coupling is left out, which can move the gradients at and beside Yb. In our tests it moved some heavy elements' by next to nothing, and Bi's in Bi₂Se₃ by over half.", "The gradient at Ni is less sure than the known error says. In our repeats of gradients over 0.3 × 10²¹ V/m² that passed our other checks, our DFT code's and VASP's sizes differed by over a quarter at 17 of 48 sites of Ni and 12 of 44 of Ir, against 4% of all others.", "The gradients are those of the magnetic state, whose order, uneven filling of the orbitals or slight distortion can give a site a gradient or an asymmetry that the structure's symmetry forbids. Where it makes a site's atoms differ, the largest is given. An NQR line leaves out the hyperfine field of that order, which would split it.", "The remaining notes are on the crystal's structure and ground state.", "r²SCAN binds trivalent Yb too weakly, by about 0.6 eV for each Yb atom beyond its usual error, and divalent YbCl₂ by 0.4, in our tests against measurement. It also puts Yb's filled 4f levels too high, which narrows the gap of a compound of divalent Yb or closes it."], "caution": "Some of these results are doubtful; see the notes after them.", "values": {"sites": {"Yb": {"Vzz_1e21_V_per_m2": null}, "Ni": {"Vzz_1e21_V_per_m2": -1.73, "asymmetry": 0.39, "isotope": "61Ni", "quadrupole_coupling_size_MHz": 6.77, "highest_NQR_line_MHz": 3.47}, "Al": {"Vzz_1e21_V_per_m2": 2.24, "asymmetry": 0.19, "Vzz_axis": "at 65° to its shortest bond (to Ni)", "isotope": "27Al", "quadrupole_coupling_size_MHz": 7.94, "highest_NQR_line_MHz": 2.37}}}, "structure": {"cell": {"a": 4.012, "b": 10.07, "c": 6.962}, "sites": [["Yb", "4c", 0, 0.0556, 0.25], ["Ni", "4c", 0, 0.7817, 0.25], ["Al", "8f", 0, 0.3375, 0.0558]], "relaxed_in": "r²SCAN", "starting_structure": "a measured one from the Crystallography Open Database"}, "ground_state": {"method": "r²SCAN", "program": "our DFT code", "energy_above_hull_meV_per_atom": 0, "magnetic_order": "antiferromagnetic", "kind_of_order_is_decided_in_this_method": false}, "notes_on_the_results": {"notes": ["In 10²¹ V/m², Vzz comes out as −10.3 (asymmetry 0.62) at Yb. That isn't given as a value, since the f shell may be partly filled, and this calculation can't be relied on for which of its orbitals are filled.", "By Löwdin's projections, Al's p orbital along the axis of Vzz holds 0.72 electrons, and the two across it 0.79 each on average. These counts move charge from anions to cations, so they compare only between sites with like neighbours, and to about 0.03 electron. In our tests an imbalance of under 0.2 electron followed the gradient poorly.", "At Ni, a coarser mesh of k-points may change the gradient by up to a quarter, or by 0.04 × 10²¹ V/m² where it is small.", "The remaining notes are on the crystal's structure and ground state.", "The magnetic order is undecided, since the lowest states are too close to rank with confidence. DFT often gives a metal weak moments that the real one lacks, so this one's may not be real.", "Spin–orbit coupling takes the ground state's density of states at the Fermi level from 1.26 to 2.29 per eV per atom. So large a change may come from a sharp peak, and is then unreliable.", "Spin–orbit coupling takes the ground state's largest spin moment from 0.29 to 0.17 μB."]}, "run_times": {"this_property": ["Our DFT code, r²SCAN single point with electric field gradients (16 atoms, 672 k-points, spin-polarised): 12 min on 32 vCPUs (AMD EPYC).", "Our DFT code, r²SCAN single point with electric field gradients (16 atoms, 336 k-points, spin-polarised): 2.7 min on 16 vCPUs (AMD EPYC).", "Our DFT code, r²SCAN single point (16 atoms, 320 k-points, spin-polarised): 10 min on 16 vCPUs (AMD EPYC).", "Together these used 9.7 vCPU-hours."]}}